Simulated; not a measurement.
{"formula": "ThOSe", "space_group": "P4/nmm", "property": "point defect", "of": {"defect": "O on Se's site"}, "method": {"name": "DD-RSH-CAM supercell at one k-point, with the atoms held where r²SCAN left them after a search in PBEsol, and corrected for its size", "program": "VASP 6.6.1, with our DFT code for the band gap and the permittivities, and pydefect 0.10.1 for the correction"}, "notes": ["Charges from +2 to −2 were calculated, in a supercell of 48 atoms whose images lie 10.7 Å apart. There, at one mean-value k-point, away from Γ, VASP relaxed 15 defect structures with PBEsol, and then, with r²SCAN, the best at each charge that the defect held. A relaxation stops, often at its first step in the second functional, once it is predicted to gain under 4 meV more in the first or 8 meV in the second, and that gain is counted. One that runs out of steps may have up to 50 meV left. The size correction (after Kumagai and Oba) uses a static permittivity of 22 to 26 by axis.", "An electron that might trap itself beside it wasn't sought. Only the nearest neighbours are listed, so longer bonds may be left out.", "The remaining notes are on the crystal's structure and ground state.", "The gap in r²SCAN is typically 20 to 30% too narrow, by our tests.", "With spin–orbit coupling a gap in r²SCAN is usually too narrow, so it needn't be nearer the real one than the gap without."], "caution": "Some of these results are doubtful; see the notes after them.", "values": {"host_band_gap_eV": 1.77, "stable_charges": [0], "transition_levels": []}, "structure": {"origin_choice": 2, "cell": {"a": 4.038, "c": 7.071}, "sites": [["Th", "2c", 0.25, 0.25, 0.1876], ["O", "2a", 0.75, 0.25, 0], ["Se", "2c", 0.25, 0.25, 0.6384]], "relaxed_in": "r²SCAN", "starting_structure": "a measured one from the Crystallography Open Database"}, "ground_state": {"method": "r²SCAN", "program": "our DFT code", "energy_above_hull_meV_per_atom": 0, "magnetic_order": "none"}, "notes_on_the_results": {"notes": ["VASP then ran DD-RSH-CAM on one of the defect's structures and on the perfect cell, with the atoms held. Those are the states that were stable in r²SCAN or might become so, and the hybrid hasn't tested any other charge. The valence-band top is the perfect cell's highest level, moved by r²SCAN's step from its k-point to the true top, and the gap of 1.8 eV is DD-RSH-CAM's by our DFT code. These values leave out spin–orbit coupling, which narrows the ground state's gap by 0.20 eV. DD-RSH-CAM's share of exact exchange falls from 100% at short range to 13% at long range, which is the inverse of the crystal's electronic permittivity, and is half way between at 0.3 Å. Where a band edge is made of f levels, DD-RSH-CAM's gap can be far too wide. In our tests of CeO₂ and ThO₂, whose f shells are empty, it is 5.0 and 7.3 eV, where HSE06 gives 3.6 and 6.1.", "The defect is neutral at every Fermi level, with no level found in the gap. No positive state was found to be stable in the gap. No negative state was found to be stable in the gap.", "Counting from the valence-band top, the study from r²SCAN's energies, in HSE06's gap of 1.6 eV, has no level in the gap.", "At a charge of 0, it has 2 Th at 2.27 Å, 4 O at 2.56 to 3.36 Å and 2 Se at 3.42 Å, where Se had 5 Th at 3.11 to 3.19 Å, 4 O at 3.26 Å and 4 Se at 3.46 Å (of which 3 Th are now 3.56 to 3.90 Å away and 2 Se are now 4.11 Å away), and lies 0.9 Å off the site.", "Much of the conduction-band bottom lies on Th, whose 5f levels r²SCAN misplaces, so the defect's levels are less sure than usual."], "on_the_method": {"known_error": "This sort of defect wasn't checked systematically, but donors' levels deeper than 0.1 eV were 0.4 eV from measured ones on average, and anion vacancies' 0.2 eV."}}, "run_times": {"this_property": ["Our DFT code, r²SCAN DFPT permittivity and Born charges with their ground state (6 atoms, 192 k-points, further k-points of its own for the field's response): 30 s on 4 vCPUs (AMD EPYC).", "Our DFT code, RPA@r²SCAN dielectric matrix at one q-point with its ground state (6 atoms, 4 k-points, 1,035 empty bands, 150 eV screening cutoff): 7 s on 16 vCPUs (AMD EPYC).", "Our DFT code, DD-RSH-CAM single point (6 atoms, 128 k-points): 18 s on 16 vCPUs (AMD EPYC).", "Our DFT code, r²SCAN single point (6 atoms, 72 k-points): 6 s on 4 vCPUs (AMD EPYC).", "Our DFT code, HSE06 single point (6 atoms, 128 k-points): 35 s on 16 vCPUs (AMD EPYC).", "Our DFT code, r²SCAN single point with band energies (6 atoms, 144 k-points, bands at 4 k-points): 7 s on 4 vCPUs (AMD EPYC).", "Our DFT code, r²SCAN DFPT Γ-point phonons, permittivity and Born charges with their ground state (6 atoms, 192 k-points, further k-points of its own for the field's response): 34 s on 16 vCPUs (AMD EPYC).", "pydefect, finite-size charge corrections, 12 runs: 2 to 3 s each on 4 vCPUs (AMD EPYC), summing to 28 s.", "Its runs, timed or not, include those on the perfect crystal, and the semilocal search for the defect's structures."]}}